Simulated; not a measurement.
{"formula": "C10H3Br2Cl2IN2", "space_group": "P1", "property": "band gap under pressure", "method": {"name": "r²SCAN+rVV10, from cells of slightly less and more volume with the shape and atoms relaxed, at 0 K", "program": "dft", "known_error": "In our tests of r²SCAN on nine mostly stiff crystals without moments, the gap's dE/d ln V was on average 1.0 eV from the measured one and its dE/dP 7 meV per GPa, though a soft crystal's error per GPa can be many times that."}, "notes": ["Its molecules, chains or layers are only weakly bound to one another, so the modulus, and any slope per GPa, is rough.", "The slopes leave out spin–orbit coupling, which can change them.", "The remaining notes are on the crystal's structure and ground state.", "In a crystal of molecules, the gap in r²SCAN+rVV10 was typically 35 to 45% narrower than by G₀W₀ in our tests."], "structure": {"cell": {"a": 6.813, "b": 9.011, "c": 11.722, "alpha": 90.53, "beta": 101.25, "gamma": 111.47}, "sites": [["C", "1a", 0, 0, 0], ["C", "1a", 0.0023, 0.852, 0.965], ["C", "1a", 0.0549, 0.4723, 0.3301], ["C", "1a", 0.0562, 0.0569, 0.1252], ["C", "1a", 0.0834, 0.515, 0.4479], ["C", "1a", 0.2688, 0.1412, 0.1836], ["C", "1a", 0.2896, 0.6054, 0.5124], ["C", "1a", 0.3143, 0.1828, 0.3026], ["C", "1a", 0.334, 0.664, 0.6368], ["C", "1a", 0.3467, 0.8177, 0.6681], ["C", "1a", 0.3747, 0.5717, 0.7268], ["C", "1a", 0.4049, 0.8751, 0.7848], ["C", "1a", 0.4155, 0.5916, 0.3385], ["C", "1a", 0.4324, 0.6409, 0.842], ["C", "1a", 0.4613, 0.6443, 0.4559], ["C", "1a", 0.8911, 0.0332, 0.7966], ["C", "1a", 0.8953, 0.0221, 0.1891], ["C", "1a", 0.9386, 0.8028, 0.8455], ["C", "1a", 0.9403, 0.0896, 0.9133], ["C", "1a", 0.9585, 0.0726, 0.3075], ["H", "1a", 0.4176, 0.995, 0.8108], ["H", "1a", 0.4792, 0.2451, 0.3502], ["H", "1a", 0.6246, 0.7133, 0.5024], ["H", "1a", 0.7278, 0.9563, 0.1479], ["H", "1a", 0.8498, 0.1034, 0.728], ["H", "1a", 0.8951, 0.4058, 0.2775], ["N", "1a", 0.16, 0.1482, 0.364], ["N", "1a", 0.2197, 0.511, 0.276], ["N", "1a", 0.4492, 0.7881, 0.8696], ["N", "1a", 0.8888, 0.8908, 0.764], ["I", "1a", 0.0995, 0.7117, 0.0879], ["I", "1a", 0.3451, 0.3369, 0.6848], ["Br", "1a", 0.2846, 0.9504, 0.5537], ["Br", "1a", 0.4966, 0.1949, 0.1029], ["Br", "1a", 0.843, 0.4507, 0.5187], ["Br", "1a", 0.9246, 0.2881, 0.9517], ["Cl", "1a", 0.4888, 0.5356, 0.9571], ["Cl", "1a", 0.6262, 0.633, 0.2661], ["Cl", "1a", 0.7612, 0.0355, 0.3894], ["Cl", "1a", 0.9147, 0.6149, 0.7966]], "relaxed_in": "r²SCAN+rVV10", "starting_structure": "a measured one from the Crystallography Open Database"}, "values": {"gap_slope_with_pressure_meV_per_GPa": -133, "gap_slope_with_log_volume_eV": 1.41, "least_direct_gap_slope_with_log_volume_eV": 1.13, "hydrostatic_bulk_modulus_GPa": 10.6}, "ground_state": {"method": "r²SCAN+rVV10", "program": "dft", "energy_above_hull_meV_per_atom": 297, "band_gap_eV": 3.31, "band_gap_with_spin_orbit_eV": 3.23, "magnetic_order": "none"}, "notes_on_the_results": {"notes": ["With 2% less and more volume (steps of 0.02 in ln V), and the shape and atoms relaxed, the pressure changes by +0.23 and −0.19 GPa, which is a bulk modulus of 10.6 GPa. Each 1% of volume changes a by 0.43%, b by 0.21% and c by 0.39%, and the angles too.", "The r²SCAN+rVV10 gap changes by −30 meV when squeezed and by +27 meV when stretched, so dE/d ln V is 1.41 eV and dE/dP is −133.4 meV per GPa.", "The least direct gap changes by −22 meV when squeezed and by +23 meV when stretched, so its dE/d ln V is 1.13 eV and its dE/dP is −107.1 meV per GPa."]}, "run_times": {"this_property": ["r²SCAN+rVV10 relaxation in a fixed cell, 11 runs (40 atoms, 72 k-points): from 67 s (1 step) to 6.0 min (8 steps) on 16 vCPUs (Intel Xeon), summing to 38 min.", "r²SCAN+rVV10 single point with band energies, 3 runs (40 atoms, 18 k-points): from 26 s to 56 s (both of those: bands at 39 k-points) on 16 vCPUs (Intel Xeon), summing to 2.0 min.", "Together these used 11 vCPU-hours."]}}